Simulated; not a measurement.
{"formula": "La5Bi2Sb2", "space_group": "Cmce", "property": "relaxed structure and formation energy", "method": {"name": "r²SCAN+rVV10", "program": "dft", "known_error": "On compounds with a large volume per atom in our tests, it missed measured formation enthalpies by 0.06 eV per atom and volumes by 1.7% on average. Its competing phases and elements may have used any of our builds. Put on one zero, their energies agreed within 0.13 meV per atom in nine of ten, but about one magnetic run in fifty ended in another state."}, "notes": ["A learned potential took the relaxation's first steps, and DFT finished it. No distortion of lower symmetry was looked for, except any that an order of spins or orbitals brings, so the crystal may be unstable against one.", "The values with spin–orbit coupling rest on a further run, with no atom moved and the spins started along c. All the others leave it out.", "The hull is built from a list of measured and predicted phases of these elements, in the same method. Most of those were relaxed by a learned potential and then loosely by DFT, which in a few left the potential's cell as it was.", "Without spin–orbit coupling, which lowers free atoms of Tl, Pb, Bi and Po, the cohesive energy is too high.", "The states at the Fermi level are averaged over about 0.1 eV.", "A label such as La1 counts that element's sites, in the structure's order.", "The formation energy is relative to double hcp La, rhombohedral Bi and rhombohedral Sb.", "Our list of phases has no other structure of this formula, so none was compared."], "caution": "Some of these results are doubtful; see the notes after them.", "structure": {"cell": {"a": 16.38, "b": 8.602, "c": 8.637}, "sites": [["La", "4a", 0, 0, 0], ["La", "16g", 0.1337, 0.1615, 0.34], ["Bi", "8d", 0.2019, 0, 0], ["Sb", "8f", 0, 0.1421, 0.6421]], "relaxed_in": "r²SCAN+rVV10", "before_relaxation": {"source": "a calculated one from the Alexandria database", "space_group": "Cmce", "cell": {"a": 16.437, "b": 8.597, "c": 8.677}, "sites": [["La", "4a", 0, 0, 0], ["La", "16g", 0.1336, 0.1629, 0.3388], ["Bi", "8d", 0.2018, 0, 0], ["Sb", "8f", 0, 0.1408, 0.6412]]}}, "values": {"formation_energy_eV_per_atom": -1.242, "energy_above_hull_meV_per_atom": 41, "cohesive_energy_eV_per_atom": 4.78, "band_gap_eV": 0.0, "states_at_fermi_level_per_eV_per_atom": 0.88, "unenhanced_sommerfeld_coefficient_mJ_per_K2_per_mol_of_atoms": 2.08, "density_g_per_cm3": 7.4, "volume_Å3_per_atom": 33.8, "magnetic_order": "ferromagnetic", "kind_of_order_is_decided_in_this_method": false, "net_moment_μB_per_formula_unit": 1.99, "formation_energy_with_spin_orbit_eV_per_atom": -1.235, "band_gap_with_spin_orbit_eV": 0.0, "states_at_fermi_level_with_spin_orbit_per_eV_per_atom": 0.84, "dimensions_of_bonding": 3, "is_polar": false, "nearest_neighbours_Å": {"La–Sb": 3.25, "La–Bi": 3.31}, "neighbours": {"La1": "2 Bi at 3.31 Å, 4 Sb (2 at 3.31 and 2 at 3.32 Å) and 8 La (4 at 3.90 and 4 at 3.92 Å)", "La2": "3 Sb (1 at 3.25 and 2 at 3.41 Å), 3 Bi (1 at 3.33, 1 at 3.41 and 1 at 3.44 Å) and 4 La (1 at 3.90, 2 at 3.92 and 1 at 4.11 Å)", "Bi": "7 La at 3.31 to 3.44 Å", "Sb": "8 La at 3.25 to 3.41 Å and 1 Sb at 3.46 Å"}, "lowest_mixture_of_other_formulas": [{"formula": "LaBi", "space_group": "Fm-3m", "share_of_atoms": 0.444, "formation_energy_eV_per_atom": -1.305, "structure_is_from": "the Materials Project"}, {"formula": "La4Sb3", "space_group": "I-43d", "share_of_atoms": 0.389, "formation_energy_eV_per_atom": -1.338, "structure_is_from": "the Materials Project"}, {"formula": "La2Sb", "space_group": "I4/mmm", "share_of_atoms": 0.167, "formation_energy_eV_per_atom": -1.091, "structure_is_from": "the Materials Project"}], "energy_above_that_mixture_meV_per_atom": 41}, "notes_on_the_results": {"notes": ["The relaxed crystal is itself among the listed phases, one from Alexandria.", "The magnetic order is undecided, since the lowest states are too close to rank with confidence. DFT often gives a metal weak moments that the real one lacks, so this one's may not be real."]}, "run_times": {"relaxation_and_ground_state": ["The learned potential PET-MAD, first guess at the structure, which DFT may not use (18 atoms): 12 s on 4 vCPUs (Intel Xeon).", "r²SCAN+rVV10 single point, 7 runs (18 atoms): from 32 s (72 k-points, light settings) to 6.7 min (72 k-points, spin-polarised, light settings) on 4 vCPUs, summing to 16 min.", "r²SCAN+rVV10 single point, 2 runs (18 atoms, spin-polarised): 5 s (72 k-points, light settings) and 5 s (144 k-points) on one H100 GPU.", "r²SCAN+rVV10 single point (18 atoms, 72 k-points, spin-polarised, light settings): 2.3 min on 16 vCPUs (Intel Xeon).", "r²SCAN+rVV10 relaxation (18 atoms, 72 k-points, spin-polarised, 5 steps): 94 s on 16 vCPUs (Intel Xeon 6975P-C).", "r²SCAN+rVV10 relaxation (18 atoms, 72 k-points, 5 steps): 4 s on one H100 GPU.", "r²SCAN+rVV10 single point with band energies (18 atoms, 144 k-points, bands at 82 k-points, spin-polarised): 7 s on one H100 GPU.", "r²SCAN+rVV10 single point with band energies (18 atoms, 144 k-points, bands at 4 k-points, spin-polarised): 5.4 min on 4 vCPUs (Intel Xeon 6975P-C).", "r²SCAN+rVV10 single point with density of states (18 atoms, 36 k-points, 288-point k-mesh for the density of states, spin-polarised): 3.2 min on 4 vCPUs (Intel Xeon 6975P-C).", "r²SCAN+rVV10+SOC single point with density of states (18 atoms, 36 k-points, 288-point k-mesh for the density of states): 10 s on one H100 GPU.", "Together these used 2.7 vCPU-hours and 32 s of an H100."]}}